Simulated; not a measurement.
{"subject": "3C-SiC with Sb on 0.926% of the Si sites (4.5×10²⁰ cm⁻³)", "series": ["Dopants on 0.926% of the Si sites of 3C-SiC (4.5×10²⁰ cm⁻³)", "Sb on Si in 3C-SiC"], "host": {"name": "3C-SiC", "space_group": "F-43m", "conventional_vectors_ang": {"a": [4.357, 0.0, 0.0], "b": [0.0, 0.0, 4.357], "c": [0.0, -4.357, 0.0]}, "about": "Its lattice was relaxed beforehand in our DFT code, with r²SCAN.", "conduction_edge_at": "X", "valence_edge_at": "Γ"}, "cell": {"about": "One neutral dopant in a periodic cell with the undoped lattice, so the dopants form an ordered array, all of them substitutional, with no pairs, clusters or compensating defects. It doesn't show whether so much can be dissolved, or how much of it would be active in a real sample. In particular, one neutral dopant can't form a negative DX centre by taking another's electron.", "formula": "Si107C108Sb", "nearest_dopants_apart_ang": 13.1, "vectors_ang": [[13.07, 0.0, 0.0], [0.0, 13.07, 0.0], [0.0, 0.0, 13.07]]}, "structure": {"method": "r²SCAN in VASP 6.6.1 (our patched build), on a k-mesh of 3×3×3, through Γ, with our own optimiser. PBEsol first relaxed 6 starts with no symmetry in a cell of 64 atoms: the dopant on its site, with its neighbours moved out or in, with a bond broken in either of two ways, and shaken. r²SCAN then relaxed the lowest few there, each with the symmetry that it nearly had, and the best once more with no symmetry and a bond stretched. The lowest, and up to three others that might be lower at this concentration, were then relaxed in this cell. A form with less symmetry is taken only if it's lower by about 0.03 eV. In r²SCAN, a dopant whose valence differs from the replaced atom's began with a moment, and unless one is given lost it, or was lower without it. A hybrid's own relaxation, which wasn't run, might trap a carrier that this leaves free.", "site": "Si site, beside 4 C", "point_group": "-43m", "keeps_the_site's_symmetry": true, "dopant's_move_ang": 0.0, "bonds_ang": ["C 2.064", "C 2.064", "C 2.064", "C 2.064"], "the_replaced_atom's_bonds_ang": ["C 1.887", "C 1.887", "C 1.887", "C 1.887"], "atoms_near_the_dopant_ang": ["Sb 0.000 0.000 0.000", "C 1.191 -1.191 -1.191", "C 1.191 1.191 1.191", "C -1.191 -1.191 1.191", "C -1.191 1.191 -1.191", "Si -0.004 2.222 2.222", "Si 0.004 2.223 -2.222", "Si 0.004 -2.222 2.223", "Si -0.004 -2.223 -2.223", "Si 2.222 -0.004 2.222", "Si 2.222 0.004 -2.222", "Si 2.222 2.222 -0.004", "Si 2.223 -2.222 0.004", "Si -2.222 0.004 2.223", "Si -2.222 -0.004 -2.223", "Si -2.222 2.223 0.004", "Si -2.222 -2.223 -0.004", "C 1.090 -1.089 3.268", "C 1.089 1.090 -3.269", "C 1.090 3.268 -1.089", "C 1.090 -3.268 1.090", "C 3.268 -1.089 1.089", "C 3.268 1.090 -1.089", "C -3.268 -1.089 -1.089", "C -3.268 1.090 1.090", "C -1.089 -1.089 -3.269", "C -1.089 1.090 3.269", "C -1.089 3.269 1.090", "C -1.089 -3.269 -1.089"]}, "lattice_strain": {"method": "r²SCAN in VASP 6.6.1 (our patched build): the doped cell's stress, less the undoped cell's and corrected for the plane waves' cutoff and the forces left on its atoms, over the host's stiffness. This is the strain that would free the cell, to first order, averaged over the dopant's orientations. It includes the free carriers' own effect. The bands below are at the undoped lattice, and the gap's further change is the undoped host's under this strain, in r²SCAN.", "known_error": "Against measured lattices, for 17 dopants in Si, Ge, diamond, GaAs, GaSb and two oxides, the median error in the strain over the dopants' density was 0.25 Å³, or 9%, with every sign right, which passed our check. In those oxides, Nb's in SrTiO₃ was 1% too large, and Sn's in In₂O₃ 37% too small. It has no layered host.", "mean_linear_strain_percent": 0.127, "linear_strain_over_the_dopants'_density_ang3": 2.85, "gap's_further_change_eV": 0.002}, "bands": {"method": "Each method is a self-consistent run in VASP 6.6.1 (our patched build) on the structure above, with a Gaussian smearing of 0.08 eV and no spin–orbit coupling. Our own script unfolds its orbitals by projecting them on the host's Bloch states. A doped cell's band edge is where most of the weight of the host's edge state has gone, so the dopant's own states may lie in the gap beyond it. Where the dopant splits degenerate states, an edge or valley is the mean of those that fold onto one k-point of the cell. Changes are from the same cell with no dopant, and an edge's own shift is against the mean potential at the cores of the host's atoms beyond the dopant's neighbours. A share on an atom is that of the weight within all the atoms' spheres. Carriers count as free where over half of their orbital (or 35%, if that gives a whole number of them) lies on the host's few states nearest the edge, or nearly all on its nearest dozen, and the edge itself holds some. Two filled orbitals that share one such state evenly count as one. The plane waves reach 430 eV, with the PAW files C_GW, Sb_GW and Si_GW. The undoped host's Fermi surface for that many carriers comes from fine k-meshes of its primitive cell, in the same method, at 0 K, and gives the rigid bands' values. The unfolded band's shift and slope at 2 pairs of k-points then give the values with the dopant, and those with the same carriers in a uniform background in its place. Those points lie away from the array's Bragg planes, on HSE06's surface for the nearest of 0.5, 1, 2 or 3 carriers in the cell. An ordered array also slows an orbital just by mixing in the host's states that it folds nearby, as a random alloy wouldn't. So the slope is divided by that which the same mixture of up to 14 of the nearest would have in the rigid bands. The Fermi level and the edges keep the array's repulsion between those states, except among nearly level ones, whose mean is taken. The optical mass is ne²/ε₀ωp², with ωp unscreened, so a measured plasma edge lies lower by about √ε∞. It has no enhancement by phonons. None of these functionals has the carriers' dynamical screening, which narrows a real doped crystal's gap, and only the hybrid has part of their exchange.", "known_error": "The masses missed our check against measured plasma energies: for 10 pairs of host and dopant, HSE06's median error was 32%, and the meta-GGAs' 19 to 34%. In HSE06, Mo in In₂O₃ got no mass, and counts as a miss. P in Ge was within 1%, Sn in In₂O₃ about 10% too light, C in GaAs 45% too heavy, and Nb in SrTiO₃ 65% too light. Two labs' masses for Al in ZnO themselves differ by a factor of 1.8. The rise of the absorption edge, or of the Fermi level over the valence edge, missed our check: for 10 donors in oxides and GaN, HSE06's was always above the measured one, by a median of 0.24 eV, or 82%, and the meta-GGAs' by 0.23 to 0.29 eV. It had the right order in 39 of the 41 pairs of one lab's samples that differ by over 0.05 eV. The gap's narrowing by carriers missed our check: for Si in β-Ga₂O₃ and Zn in GaAs, HSE06 gave only about 12% of that inferred from measurements, and the meta-GGAs about 5%. In our tests on F in ZnO and Al in Si, a cutoff of 620 eV with finer grids moved the meta-GGAs' change of gap, Fermi level and mass by at most 1%. For Al in 54 atoms of Si, a finer k-mesh moved HSE06's by 3%, 1% and under 1%. The array's shape matters. For 147 dopants in two shapes of cell, scaled to one concentration, r²SCAN's change of gap differed by a median of 0.012 eV (28% of it), and for one in ten by over 0.04 eV, or more than its own size. Between two shapes of cell, for 120 donors and acceptors in r²SCAN, the dopant's effect on the Fermi level differed by a median of 0.006 eV (2% of its depth), and for one in ten by over 0.04 eV (9%). Its effect on the mass differed by under 4% of the mass for nine in ten.", "r²SCAN, a meta-GGA": {"k_mesh": "4×4×4, shifted off Γ", "spin": "It was run without spin.", "outcome": "Each dopant gives 1 free electron to the host's conduction band, or 4.5×10²⁰ cm⁻³.", "undoped_gap_eV": 1.72, "gap_change_eV": -0.012, "conduction_edge": {"shift_eV": -0.031, "weight_kept_percent": 100, "on_the_dopant_percent": 3.0}, "valence_edge": {"shift_eV": -0.018, "weight_kept_percent": 99, "on_the_dopant_percent": 0.3}, "free_electrons": {"with_the_dopant": {"fermi_level_above_the_conduction_edge_eV": 0.302, "fermi_level_above_the_valence_edge_eV": 2.01, "optical_mass_in_electron_masses": 0.327, "unscreened_plasma_energy_eV": 1.37}, "undoped_in_a_uniform_background": {"gap_change_eV": -0.004, "fermi_level_above_the_conduction_edge_eV": 0.305, "optical_mass_in_electron_masses": 0.326, "unscreened_plasma_energy_eV": 1.38}, "undoped_with_rigid_bands": {"fermi_level_above_the_conduction_edge_eV": 0.305, "optical_mass_in_electron_masses": 0.326, "unscreened_plasma_energy_eV": 1.38, "states_at_the_fermi_level_per_eV_cm3": 2.3e+21}, "rigid_bands'_change_with_spin_orbit_coupling": {"fermi_level's_depth_eV": -0.001, "optical_mass_percent": 0}}, "band_at_the_fermi_surface": {"slope_over_the_undoped_band's": 1.0, "at_each_pair_of_k_points": [1.0, 1.0], "with_only_the_seven_nearest_put_down_to_the_array": 1.0, "with_the_array's_own_slowing": 0.99, "weight_kept_percent": 99, "on_the_dopant_percent": 3.2, "mostly_in_its_shell": "d", "on_the_replaced_atom_when_undoped_percent": 0.6}}, "TASK, a meta-GGA made for band gaps": {"k_mesh": "4×4×4, shifted off Γ", "spin": "It was run without spin.", "outcome": "Each dopant gives 1 free electron to the host's conduction band, or 4.5×10²⁰ cm⁻³.", "undoped_gap_eV": 1.99, "gap_change_eV": -0.022, "conduction_edge": {"shift_eV": -0.04, "weight_kept_percent": 100, "on_the_dopant_percent": 3.0}, "valence_edge": {"shift_eV": -0.019, "weight_kept_percent": 99, "on_the_dopant_percent": 0.3}, "free_electrons": {"with_the_dopant": {"fermi_level_above_the_conduction_edge_eV": 0.322, "fermi_level_above_the_valence_edge_eV": 2.29, "optical_mass_in_electron_masses": 0.308, "unscreened_plasma_energy_eV": 1.42}, "undoped_in_a_uniform_background": {"gap_change_eV": -0.014, "fermi_level_above_the_conduction_edge_eV": 0.325, "optical_mass_in_electron_masses": 0.307, "unscreened_plasma_energy_eV": 1.42}, "undoped_with_rigid_bands": {"fermi_level_above_the_conduction_edge_eV": 0.324, "optical_mass_in_electron_masses": 0.307, "unscreened_plasma_energy_eV": 1.42, "states_at_the_fermi_level_per_eV_cm3": 2.2e+21}}, "band_at_the_fermi_surface": {"slope_over_the_undoped_band's": 1.0, "at_each_pair_of_k_points": [1.0, 1.0], "with_only_the_seven_nearest_put_down_to_the_array": 1.0, "with_the_array's_own_slowing": 0.99, "weight_kept_percent": 99, "on_the_dopant_percent": 3.2, "mostly_in_its_shell": "d", "on_the_replaced_atom_when_undoped_percent": 0.6}}, "LAK, a meta-GGA made for gaps and bonding": {"k_mesh": "4×4×4, shifted off Γ", "spin": "It was run without spin.", "outcome": "Each dopant gives 1 free electron to the host's conduction band, or 4.5×10²⁰ cm⁻³.", "undoped_gap_eV": 2.135, "gap_change_eV": -0.027, "conduction_edge": {"shift_eV": -0.045, "weight_kept_percent": 100, "on_the_dopant_percent": 3.1}, "valence_edge": {"shift_eV": -0.018, "weight_kept_percent": 99, "on_the_dopant_percent": 0.3}, "free_electrons": {"with_the_dopant": {"fermi_level_above_the_conduction_edge_eV": 0.293, "fermi_level_above_the_valence_edge_eV": 2.401, "optical_mass_in_electron_masses": 0.336, "unscreened_plasma_energy_eV": 1.36}, "undoped_in_a_uniform_background": {"gap_change_eV": -0.015, "fermi_level_above_the_conduction_edge_eV": 0.296, "optical_mass_in_electron_masses": 0.335, "unscreened_plasma_energy_eV": 1.36}, "undoped_with_rigid_bands": {"fermi_level_above_the_conduction_edge_eV": 0.295, "optical_mass_in_electron_masses": 0.336, "unscreened_plasma_energy_eV": 1.36, "states_at_the_fermi_level_per_eV_cm3": 2.4e+21}}, "band_at_the_fermi_surface": {"slope_over_the_undoped_band's": 1.0, "at_each_pair_of_k_points": [1.0, 1.0], "with_only_the_seven_nearest_put_down_to_the_array": 1.0, "with_the_array's_own_slowing": 0.99, "weight_kept_percent": 99, "on_the_dopant_percent": 3.4, "mostly_in_its_shell": "d", "on_the_replaced_atom_when_undoped_percent": 0.7}}, "no_result": {"HSE06": "It wasn't run in this cell."}, "agreement": "The methods agree on the number of free carriers. At the undoped lattice the gap narrows in r²SCAN, TASK and LAK. Against the rigid bands', the optical mass changes by no more than 8% in r²SCAN, TASK and LAK."}, "run_times": ["PBEsol relaxation of a doped cell in VASP, 6 runs (64 atoms): 116 to 277 s each on 8 vCPUs (AMD EPYC, Intel Xeon).", "r²SCAN relaxation of a doped cell in VASP (64 atoms): 642 s on 16 vCPUs (AMD EPYC).", "r²SCAN relaxation of a doped cell in VASP, 2 runs (64 to 216 atoms): 916 to 2,039 s each on 32 vCPUs (AMD EPYC).", "r²SCAN bands of the doped cell in VASP (216 atoms): 1,509 s on 32 vCPUs (AMD EPYC).", "r²SCAN stress of the doped cell in VASP (216 atoms): 1,480 s on 32 vCPUs (AMD EPYC).", "r²SCAN stress of the undoped cell in VASP (216 atoms): 1,620 s on 32 vCPUs (AMD EPYC).", "r²SCAN bands of the undoped cell in VASP (216 atoms): 1,321 s on 32 vCPUs (AMD EPYC).", "r²SCAN bands of the undoped cell with carriers in a uniform background in VASP (216 atoms): 1,504 s on 32 vCPUs (AMD EPYC).", "TASK bands of the doped cell in VASP (216 atoms): 1,119 s on 32 vCPUs (AMD EPYC).", "TASK bands of the undoped cell in VASP (216 atoms): 814 s on 32 vCPUs (AMD EPYC).", "TASK bands of the undoped cell with carriers in a uniform background in VASP (216 atoms): 1,778 s on 32 vCPUs (AMD EPYC).", "LAK bands of the doped cell in VASP (216 atoms): 1,737 s on 32 vCPUs (AMD EPYC).", "LAK bands of the undoped cell in VASP (216 atoms): 1,505 s on 32 vCPUs (AMD EPYC).", "LAK bands of the undoped cell with carriers in a uniform background in VASP (216 atoms): 1,696 s on 32 vCPUs (Intel Xeon)."]}